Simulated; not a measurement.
{"step": "Al(C2H5)2(acac)* → Al(C2H5)(acac)* + C2H5*", "abbreviations": {"acac": "acetylacetonate, C5H7O2"}, "face": "Al₃Sc(111)", "about": "Part of a network of reactions for the thermal atomic layer deposition of Al3Sc on itself. The slab was cut from the crystal at rev-vdW-DF2's lattice (a = 4.094 Å), and is 7.3 Å thick, with its lowest 50% of atoms held and Al and Sc outermost. In rev-vdW-DF2 it had the lowest surface energy of 9 endings of 5 low-index faces that aren't polar, each in its smallest cell, at chemical potentials midway between those of the film's equilibria with its two neighbouring solids. In rev-vdW-DF2's tests of this slab with Cl, CO and an adatom, a finer k-mesh than the energies' moved an energy of adsorption by up to 0.03 eV (2.3%), a wider cell (where the site was the same) by 0.04 eV (2.8%), and more held layers by 0.11 eV (7.6%), where the percentages are of those energies' mean size.", "method": "Plane-wave PAW DFT in our DFT code. rev-vdW-DF2 made the structures and vibrations, from starts that learned potentials proposed, and r²SCAN+rVV10, optB88-vdW and RPBE are single points on those structures. optB88-vdW is close kin to rev-vdW-DF2, so their agreement shows little, and RPBE has no dispersion, so it binds large fragments too weakly. A star marks what is adsorbed. Each fragment is alone in its cell on a clean face, where a film that grows is crowded and rough. Energies are electronic, with no zero-point energy unless they say so. The slab is Al84Sc28, with its lowest 56 atoms held, in a cell of 2.03 nm² by 27.5 Å, with a dipole correction. Its k-mesh is 2×2 shifted for structures and 2×2 shifted for energies, which are extrapolated from a Gaussian smearing of 0.2 eV. Each energy had a search for lower electronic states. rev-vdW-DF2's also tested for a magnet, and the other methods have spin only where it found one. Wavenumbers are with the slab held still, so by the reduced mass the stretch of a bond to one of its atoms is too low, by up to about half where that atom is much the lighter. Reactants and products are each at their lowest found, and apart, from runs that aren't among those timed here. Free molecules and solids were relaxed in rev-vdW-DF2 too, in cells and meshes of their own, and each method has one cutoff for them and the slab. Atoms count as bonded within 1.22 times the sum of their covalent radii plus 0.1 Å, and hollows of different stacking aren't told apart.", "search": "The learned potential PET-MAD began 18 scans and 40 guesses with the bonds half made, and refined the lowest, which it also tried at 24 other places. Another learned potential climbed from 32 copies of the lowest tops. DFT tried 3 of the lowest paths, and a lower one may exist. Moves between sites and conformers are taken to be faster than the step. One calculator jumped between all these structures, which is the likely cause of any warning on its trajectory's energy.", "known_errors": ["Against 15 barriers of small molecules on Ru, Rh, Ir and NiAl, derived from measurements (three are those of functionals that match molecular beams, one of them RPBE), the mean absolute error was 0.41 eV (46% of the mean size) in rev-vdW-DF2, 0.50 (55%) in r²SCAN+rVV10, 0.35 (39%) in optB88-vdW and 0.16 (18%) in RPBE. On average rev-vdW-DF2 put the 7 from the gas 0.56 eV (77%) too low, the 5 splittings on the surface 0.29 eV (31%) too low and the 3 recombinations 0.28 eV (22%) too high. In rev-vdW-DF2, 29 differences between them of over 0.2 eV (0.87 on average) were 58% off, and 86% had the right sign. So rev-vdW-DF2 missed our pass mark (0.2 eV and 25%, with differences under 50% off and 85% right in sign). RPBE met it. Trends between faces are barely tested. No measured case had a halogen, a precursor or a large ligand, or was on Mo or a silicide.", "In all 26 whole reactions that were checked against tabulated enthalpies (of metal halides, carbonyls and RuO₄), all four methods put the way from the gaseous precursor to the film too far uphill, by a mean 1.6 to 1.9 eV a molecule (47% to 57% of the mean size). Their spread doesn't show this error, and how it's shared among the steps is unknown.", "A random 162 steps were searched again on PET-MAD alone, about three times as hard and from another seed. In rev-vdW-DF2 its top was over 0.1 eV lower (about 14% of a typical barrier) in 24, and that much higher in 11. Only 10 of the lower ones were converged saddles that lead to the products, and those were at most 0.5 eV lower.", "As a test of the program alone, VASP made r²SCAN+rVV10 single points on the same structures for 1099 steps of smaller fragments without spin. Its barriers differed from our DFT code's by a mean 0.004 eV (0.6% of their mean size), and by at most 0.03."], "outcome": "The top is a saddle that was converged on DFT's forces, with a negative curvature along its mode. DFT relaxations from its two sides gave the structures before and after it. Those could stop at 0.05 eV/Å, so either may be a shelf and no true minimum.", "top_above_the_reactants_eV": {"r²SCAN+rVV10": 1.17, "optB88-vdW": 1.1, "RPBE": 1.15}, "top_above_the_free_molecule_eV": {"r²SCAN+rVV10": -0.4, "optB88-vdW": -0.45, "RPBE": 1.96, "signs": "differ, but only by RPBE's"}, "reaction_energy_eV": {"rev-vdW-DF2": -0.23, "r²SCAN+rVV10": -0.27, "optB88-vdW": -0.19, "RPBE": -0.28, "range": "0.09 eV, 37% of their mean size (0.08 eV without RPBE)", "signs": "agree"}, "rates": {"about": "By transition-state theory, at kT/h over the highest in free energy of the top and the two sides, with no tunnelling, diffusion or count of equivalent paths. Where two fragments meet, a constant is per site, and is to be multiplied by both coverages. The adsorbate's atoms vibrate harmonically on a rigid slab, with imaginary modes and those under 50 cm⁻¹ raised to that, which understates the entropy of what is loosely bound.", "°C": [200, 300, 400], "forward": {"rev-vdW-DF2_zero_point_change_to_the_top_eV": -0.05, "rev-vdW-DF2_prefactor_over_the_top_at_300_°C_per_s": "9.1e+12", "log10_rate_constant_per_s": {"rev-vdW-DF2": [1.8, 3.8, 5.2], "r²SCAN+rVV10": [1.0, 3.1, 4.6], "optB88-vdW": [1.7, 3.7, 5.1], "RPBE": [1.2, 3.3, 4.8], "range": [0.8, 0.7, 0.6], "range_without_RPBE": [0.8, 0.7, 0.6]}}, "backward": {"rev-vdW-DF2_zero_point_change_to_the_top_eV": -0.06, "rev-vdW-DF2_prefactor_over_the_top_at_300_°C_per_s": "1.0e+13", "log10_rate_constant_per_s": {"rev-vdW-DF2": [-0.5, 1.9, 3.6], "r²SCAN+rVV10": [-1.8, 0.9, 2.7], "optB88-vdW": [-0.2, 2.1, 3.8], "RPBE": [-1.7, 0.9, 2.8], "range": [1.6, 1.2, 1.1], "range_without_RPBE": [1.6, 1.2, 1.1]}}, "from_the_gas": {"about": "Of an ideal gas that is trapped at every collision, and then either leaves or takes this step, on 15 sites a nm².", "collisions_per_site_and_s_at_10_Pa": [5900.0, 5400.0, 5000.0], "log10_chance_per_collision": {"rev-vdW-DF2": [-2.6, -3.3, -3.8], "r²SCAN+rVV10": [-2.5, -3.3, -3.8], "optB88-vdW": [-2.0, -2.8, -3.4], "RPBE": [-27.6, -24.0, -21.4], "range": [25.6, 21.2, 18.0], "range_without_RPBE": [0.6, 0.5, 0.4]}}}, "in_rev-vdW-DF2": {"apart": {"Al(C2H5)2(acac)*": "C to 1 Sc (×2); H to 1 Sc (×3); C to 1 Al and 1 Sc; O to 1 Al (×2); C to 1 Al", "Al(C2H5)(acac)*": "Al to 2 Al and 1 Sc; C to 1 Al and 1 Sc; O to 1 Al and 1 Sc; C to 1 Sc (×2); O to 1 Sc", "C2H5*": "C to 1 Al and 1 Sc; C to 1 Sc"}, "along_the_path": {"before": {"parting_Al1–C9_Å": 1.99, "bonded": "H to 1 Sc (×2); O to 1 Al (×2); C to 1 Al; C to 1 Al and 1 Sc; C to 1 Sc"}, "top": {"eV_against_the_top_on_the_structures_mesh": 0.0, "parting_Al1–C9_Å": 2.73, "bonded": "Al to 2 Al and 1 Sc; C to 1 Sc (×2); O to 1 Al (×2); C to 1 Al; C to 1 Al and 1 Sc; H to 1 Sc"}, "after": {"eV_against_the_top_on_the_structures_mesh": -0.84, "parting_Al1–C9_Å": 3.59, "bonded": "Al to 2 Al and 1 Sc; C to 1 Al and 1 Sc (×2); H to 1 Sc (×2); O to 1 Al (×2); C to 1 Al; C to 1 Sc"}}, "at_the_top": {"bonds_to_the_slab_Å": {"Al1–Al(s)": [2.65, 2.93], "Al1–Sc(s)": [2.92], "C9–Sc(s)": [2.55], "O21–Al(s)": [1.99], "C22–Al(s)": [2.55], "C24–Al(s)": [2.29], "C24–Sc(s)": [2.5], "C25–Sc(s)": [2.66], "H27–Sc(s)": [2.18], "O29–Al(s)": [1.91]}, "own_bonds_Å": {"Al1–C2": 1.97, "C2–C5": 1.54, "C9–C12": 1.54, "C16–C20": 1.49, "Al1–O21": 1.87, "C20–O21": 1.39, "C20–C22": 1.36, "C22–C24": 1.48, "C24–C25": 1.52, "Al1–O29": 1.93, "C24–O29": 1.45}, "bader_charge_e": -2.21, "bader_charges_e": {"Al1": 1.66, "C2": -0.63, "C5": 0.03, "C9": -0.48, "C12": 0.02, "C16": 0.02, "C20": 0.44, "O21": -1.45, "C22": -0.12, "C24": -0.07, "C25": -0.02, "O29": -1.43}, "work_function_eV": {"clean": 4.43, "with_it": 4.03}, "d_band_centre_of_the_bonded_atoms_when_clean_eV": 1.96, "largest_move_of_a_slab_atom_Å": 0.22, "wavenumbers_cm-1": "260i 28 55 58 67 89 95 105 127 149 162 170 178 187 205 221 227 236 248 255 278 288 308 339 365 384 404 429 489 529 550 600 631 673 782 811 833 869 901 905 932 938 955 978 992 1000 1009 1046 1112 1144 1166 1167 1189 1212 1283 1355 1361 1362 1364 1365 1367 1397 1399 1425 1429 1439 1440 1453 1504 1589 2694 2749 2863 2884 2894 2904 2914 2931 2939 2952 2961 2967 2980 2987 3026 3033 3073", "structure_Å": "Al1 0.00 0.00 2.18; C2 -0.72 0.13 4.01; H3 -0.36 -0.77 4.55; H4 -0.31 1.00 4.55; C5 -2.26 0.17 4.04; H6 -2.70 -0.69 3.51; H7 -2.65 1.08 3.54; H8 -2.66 0.16 5.06; C9 0.42 2.70 2.15; H10 -0.53 2.48 2.69; H11 0.28 3.79 1.97; C12 1.62 2.61 3.10; H13 2.54 3.01 2.62; H14 1.87 1.58 3.40; H15 1.47 3.20 4.02; C16 3.57 -1.60 3.26; H17 3.91 -2.59 3.61; H18 3.52 -0.92 4.12; H19 4.34 -1.18 2.59; C20 2.25 -1.68 2.58; O21 1.81 -0.47 2.07; C22 1.52 -2.82 2.44; H23 1.95 -3.73 2.86; C24 0.20 -2.99 1.78; C25 -0.67 -3.96 2.57; H26 -1.02 -3.46 3.49; H27 -1.63 -4.27 2.07; H28 -0.13 -4.88 2.82; O29 -0.54 -1.76 1.61; Sc(s) -0.17 1.75 -0.14; Al(s) -0.82 -1.02 -0.12; Al(s) 2.07 -0.16 0.12; Al(s) 1.51 -3.24 -0.08; Sc(s) -1.18 -4.00 -0.04"}}, "notes": ["Whatever has over nine atoms other than H is in a wider cell than the rest. Each energy is taken against its own cell's clean slab.", "In RPBE the reactant lies above the free molecule at this structure, so that method's rates here mean little.", "No barrier was sought between the gas and its adsorbed state."], "run_times": ["a search for a fragment's poses with the learned potential PET-MAD (141 atoms): 1,293 s on 16 vCPUs (AMD EPYC).", "a search for a step's saddles with the learned potential PET-MAD (141 atoms): 1,911 s on 16 vCPUs (AMD EPYC).", "rev-vdW-DF2 search for a saddle and its ends in our DFT code, with the learned potential PET-MAD choosing the steps, 2 runs (141 atoms): 3,063 to 3,378 s each on 16 vCPUs (AMD EPYC, Intel Xeon).", "rev-vdW-DF2 relaxation of a slab in our DFT code (112 atoms): 53 s on 16 vCPUs (AMD EPYC).", "rev-vdW-DF2 single point on a slab in our DFT code, with a search for lower electronic states, 3 runs (112 to 141 atoms): 47 to 405 s each on 16 vCPUs (AMD EPYC, Intel Xeon).", "r²SCAN+rVV10 single point on a slab in our DFT code, with a search for lower electronic states, 2 runs (112 to 141 atoms): 138 to 153 s each on 16 vCPUs (AMD EPYC).", "optB88-vdW single point on a slab in our DFT code, with a search for lower electronic states, 2 runs (112 to 141 atoms): 37 to 70 s each on 16 vCPUs (AMD EPYC, Intel Xeon).", "RPBE single point on a slab in our DFT code, with a search for lower electronic states, 2 runs (112 to 141 atoms): 37 to 81 s each on 16 vCPUs (AMD EPYC, Intel Xeon).", "searches for saddles and their ends with a learned potential, and not DFT (141 atoms): 16 s on one shared H100.", "rev-vdW-DF2 force constants of an adsorbate by finite differences in our DFT code, 5 runs (141 atoms): 858 to 2,862 s each on 16 vCPUs (AMD EPYC, Intel Xeon)."]}